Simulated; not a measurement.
{"formula": "Y12Ni6Te", "space_group": "Im-3", "property": "plasma frequency and Fermi velocity", "method": {"name": "r²SCAN", "program": "The DFT code and BoltzTraP2 26.3.1", "known_error": "In our tests on 28 metals, its plasma frequencies missed the measured ones by 13% in the median and were mostly too high, most of all in the magnets Fe and FeSn, at 1.7 and 2.6 times the measured."}, "notes": ["BoltzTraP2 interpolated the bands from 213 irreducible k-points. The sums over the Fermi surface are at 300 K, without spin–orbit coupling. The plasma frequency is Drude's, unscreened. All electrons are taken to have one mean free path λ, which isn't calculated. Correlations that make electrons heavier are left out."], "structure": {"cell": {"a": 9.772}, "sites": [["Y", "24g", 0, 0.1888, 0.3094], ["Ni", "12e", 0.1234, 0, 0.5], ["Te", "2a", 0, 0, 0]], "relaxed_in": "r²SCAN", "starting_structure": "a calculated one from the Alexandria database"}, "values": {"plasma_frequency_eV": 1.41, "rms_fermi_velocity_1e5_m_per_s": 1.38, "resistivity_times_mean_free_path_1e-16_ohm_m2": 37.7}, "ground_state": {"method": "r²SCAN", "program": "dft", "energy_above_hull_meV_per_atom": 13, "magnetic_order": "none"}, "notes_on_the_results": {"notes": ["On their own k-mesh, these sums have 0.98 states per eV and atom at the Fermi level."]}, "run_times": {"this_property": ["r²SCAN single point with band energies, 7 runs (19 atoms, 5×5×5 k-mesh): from 11 s (bands at 18 k-points) to 59 s (bands at 320 k-points) on 16 vCPUs, summing to 3.8 min.", "BoltzTraP2, band interpolation and Boltzmann transport, 4 runs (19 atoms): from 3 s (9 bands, 18 irreducible k-points) to 3 s (10 bands, 213 irreducible k-points) on 4 vCPUs (AMD EPYC), summing to 12 s.", "Together these used 61 vCPU-minutes."]}}